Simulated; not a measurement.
{"formula": "ZrNi5", "space_group": "P6/mmm", "property": "relaxed structure and formation energy", "method": {"name": "r²SCAN", "program": "our DFT code", "known_error": "On magnetic metals in our tests, it missed measured formation enthalpies by 0.08 eV per atom and volumes by 2% on average. Its competing phases and elements may have used any of our builds. Put on one zero, their energies agreed within 0.13 meV per atom in nine of ten, but about one magnetic run in fifty ended in another state."}, "notes": ["A learned potential took the relaxation's first steps, and DFT finished it. No distortion of lower symmetry was looked for, except any that an order of spins or orbitals brings, so the crystal may be unstable against one.", "The hull is built from a list of measured and predicted phases of these elements, in the same method. Most of those were relaxed by a learned potential and then loosely by DFT, which in a few left the potential's cell as it was.", "In our tests the cohesive energies of 22 transition metals missed by 0.4 eV per atom on average, and a compound carries its elements' errors in proportion.", "The states at the Fermi level are averaged over about 0.1 eV.", "A label such as Ni1 counts that element's sites, in the structure's order.", "The formation energy is relative to ω-Zr (lower in r²SCAN than its usual form) and ferromagnetic fcc Ni."], "caution": "Some of these results are doubtful; see the notes after them.", "values": {"formation_energy_eV_per_atom": -0.272, "energy_above_hull_meV_per_atom": 30, "cohesive_energy_eV_per_atom": 5.1, "band_gap_eV": 0.0, "states_at_fermi_level_per_eV_per_atom": 0.8, "unenhanced_sommerfeld_coefficient_mJ_per_K2_per_mol_of_atoms": 1.88, "density_g_per_cm3": 8.52, "volume_Å3_per_atom": 12.49, "magnetic_order": "ferromagnetic", "kind_of_order_is_decided_in_this_method": true, "net_moment_μB_per_formula_unit": 1.55, "dimensions_of_bonding": 3, "is_polar": false, "nearest_neighbours_Å": {"Ni–Ni": 2.35, "Zr–Ni": 2.72}, "neighbours": {"Zr": "18 Ni (6 at 2.72 and 12 at 3.06 Å)", "Ni1": "9 Ni (6 at 2.38 and 3 at 2.72 Å) and 3 Zr at 2.72 Å", "Ni2": "8 Ni (4 at 2.35 and 4 at 2.38 Å) and 4 Zr at 3.06 Å [icosahedron]"}, "shortest_distances_of_other_pairs_Å": {"Zr–Zr": 3.91}, "lowest_mixture_of_other_formulas": [{"formula": "Zr2Ni7", "space_group": "C2/m", "share_of_atoms": 0.75, "formation_energy_eV_per_atom": -0.402, "structure_is_from": "the Materials Project"}, {"formula": "Ni", "share_of_atoms": 0.25}], "energy_above_that_mixture_meV_per_atom": 29}, "measured": ["Measured on Ni5Zr (AuBe5 type, F-43m): Sommerfeld coefficient 5.75 mJ/(K²·mol of atoms).", "Measured on Ni5Zr (AuBe5 type, F-43m): band gap 0 eV (a metal, no gap).", "Measured on ZrNi5 (F-43m): formation enthalpy -209.9 kJ/mol (powder, calorimetry).", "Measured on ZrNi5 (F-43m): formation enthalpy -210 kJ/mol.", "Measured on ZrNi5 (F-43m): formation enthalpy -210 kJ/mol, or -0.362 eV per atom."], "structure": {"cell": {"a": 4.704, "c": 3.911}, "sites": [["Zr", "1a", 0, 0, 0], ["Ni", "2c", "1/3", "2/3", 0], ["Ni", "3g", 0.5, 0, 0.5]], "relaxed_in": "r²SCAN", "before_relaxation": {"source": "a calculated one from the Alexandria database", "space_group": "P6/mmm", "cell": {"a": 4.751, "c": 3.955}, "sites": [["Zr", "1a", 0, 0, 0], ["Ni", "2c", "1/3", "2/3", 0], ["Ni", "3g", 0.5, 0, 0.5]]}}, "repeats": [{"of": "relaxation and ground state", "report": ["VASP relaxed ZrNi₅ again in r²SCAN, from our DFT code's structure but with its own starting spins, with VASP's own PAW files and energies of the elements. Our DFT code's values are in brackets.", "It has space group P6/mmm, with a = 4.700 Å (4.704 Å), c = 3.915 Å (3.911 Å).", "Formation energy: −0.274 eV per atom (−0.272).", "Volume: 12.48 Å³ per atom (12.49).", "Gap: 0.00 eV (0.00).", "Net moment: 1.56 μB per formula unit (1.55).", "Largest site moment: 0.44 μB (0.44).", "Magnetism: ferromagnetic, with a net moment of 1.56 μB per formula unit (μ₀M = 0.242 T). The moments within atomic spheres, whose radii are about 0.4 of each atom's shortest bond and so grow with it, are Zr −0.08, Ni1 0.29, Ni2 0.44 μB. DFT often gives a metal weak moments that the real one lacks, so these may not be real.", "This is the lowest state found from 11 collinear starts. On the structure relaxed from parallel spins, rougher runs with fewer k-points give the states these energies in meV per Ni, by the share of pairs that are opposed: parallel, 0; 1/3 of Ni2–Ni2 at 2.35 Å and 2/3 at 4.70 Å (0.2 μB on only 3/5 of the Ni), +16.6; 2/3 of Ni2–Ni2 at 4.70 Å (0.2 μB on only 1/5 of the Ni), +18.2. With each relaxed and with the full k-points, the best other state (none of Ni2–Ni2 at 2.35 Å, 1/3 of Ni1–Ni1 at 2.71 Å and 2/3 of Ni2–Ni2 at 4.70 Å) lies 14.5 meV per Ni higher. The list leaves out the state without moments, which lies at +18.9."], "run_times": {"this_calculation": ["The learned potential PET-OMat, finite-difference Hessian to precondition DFT's relaxation, 6 runs: from 7 s to 11 s (both of those: 12 atoms) on 4 vCPUs (AMD EPYC), summing to 58 s."]}}], "notes_on_the_results": {"notes": ["The crystal lies 30 meV per atom above another structure of this formula, one from the Materials Project in space group F-43m. That structure has a formation energy of −0.302 eV per atom and 12.2 Å³ per atom, and is listed with 6 atoms in its primitive cell. On its own mesh of k-points, that structure's gap is zero in r²SCAN. The Materials Project or the COD lists a sample in that space group.", "DFT often gives a metal weak moments that the real one lacks, so this one's may not be real."]}, "run_times": {"relaxation_and_ground_state": ["The learned potential PET-OMat, first guess at the structure, which DFT may not use (6 atoms): 10 s on 4 vCPUs (AMD EPYC).", "Our DFT code, r²SCAN single point, 10 runs (6 atoms): from 6 s (810 k-points, light settings) to 40 s (810 k-points, spin-polarised, light settings) on 4 vCPUs, summing to 2.7 min.", "Our DFT code, r²SCAN single point, 3 runs (12 atoms, spin-polarised): from 14 s (702 k-points) to 40 s (500 k-points, light settings) on 16 vCPUs (AMD EPYC), summing to 87 s.", "Our DFT code, r²SCAN relaxation, 2 runs (spin-polarised): 10 s (6 atoms, 640 k-points, 5 steps) and 31 s (12 atoms, 702 k-points, 4 steps) on 16 vCPUs (AMD EPYC).", "Our DFT code, r²SCAN single point (12 atoms, 405 k-points, spin-polarised, light settings): 2.6 min on 4 vCPUs (Intel Xeon).", "Our DFT code, r²SCAN single point, 2 runs (12 atoms, 405 k-points, spin-polarised, light settings): 38 to 95 s each on 16 vCPUs (AMD EPYC).", "Our DFT code, r²SCAN relaxation, with its SCF unconverged (12 atoms, 252 k-points, spin-polarised, 3 steps): 9.2 min on 16 vCPUs (AMD EPYC).", "Our DFT code, r²SCAN relaxation (12 atoms, 252 k-points, spin-polarised, 4 steps): 7.0 min on 16 vCPUs (AMD EPYC).", "Our DFT code, r²SCAN single point with band energies (6 atoms, 1,404 k-points, bands at 234 k-points, spin-polarised): 13 s on 16 vCPUs (AMD EPYC).", "Together these used 5.9 vCPU-hours."]}}